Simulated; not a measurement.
{"formula": "LiLaSbH", "space_group": "P4/nmm", "property": "Bader charges", "method": {"name": "r²SCAN, with Bader's analysis of the density", "program": "our DFT code", "known_error": "In our tests on over 100 crystals, our DFT code's and VASP's mean charges of an element differed by 0.01 e in the median, and by about 0.3 e at most, in perchlorates, where our DFT code's match a calculation with all the electrons."}, "notes": ["A Bader charge is not an oxidation state: in a salt it's usually smaller, and in an alloy it also counts how the atoms share the space.", "Our own script averages the atoms' charges, and gives any maximum of the density on a bond between two like atoms of a non-metal or metalloid to those atoms.", "The values leave out spin–orbit coupling."], "caution": "The crystal's structure or ground state is in some doubt; see the notes after the results.", "values": {"mean_charges_e": {"Li": 0.86, "La": 1.66, "Sb": -1.85, "H": -0.67}, "mean_basin_volumes_Å3": {"Li": 3.8, "La": 22.6, "Sb": 45.8, "H": 8.4}}, "structure": {"origin_choice": 2, "cell": {"a": 4.385, "c": 8.389}, "sites": [["Li", "2a", 0.75, 0.25, 0], ["La", "2c", 0.25, 0.25, 0.3627], ["Sb", "2c", 0.25, 0.25, 0.7909], ["H", "2b", 0.75, 0.25, 0.5]], "relaxed_in": "r²SCAN", "starting_structure": "a calculated one from the Alexandria database"}, "ground_state": {"method": "r²SCAN", "program": "our DFT code", "energy_above_hull_meV_per_atom": 21, "magnetic_order": "none"}, "notes_on_the_results": {"notes": ["The remaining notes are on the crystal's structure and ground state.", "The crystal lies 21 meV per atom above another structure of this formula, one from our own calculations in space group P-6m2.", "In r²SCAN, a gap as narrow as this crystal's is often half the real one, or less."]}, "run_times": {"this_property": ["Our DFT code, r²SCAN single point with Bader charges (8 atoms, 216 k-points): 12 s on 4 vCPUs (Intel Xeon)."]}}